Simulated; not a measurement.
{"property": "core-level binding energies and their shifts (XPS)", "surface": "bare Au(111)", "species": "The face's own top atoms, with nothing added.", "structure_from": "r²SCAN+rVV10 in our DFT code relaxed it.", "series": ["Core levels of the close-packed faces of bare metals, changing the metal"], "slab": "The slab was cut from the bulk crystal, with 4 atomic layers. The lowest 2 are held at the bulk's places. Here its cell has 64 Au in all, on 1.16 nm². The slab lacks the real face's herringbone reconstruction.", "definition": "A binding energy is the energy that takes one electron out of that atom's core shell, with the other electrons relaxed and the nuclei held, as in the main line of an X-ray photoelectron spectrum (XPS). It counts from the Fermi level. For a shift from a gas, the clean face's work function is added. A shift is this line less the other, so that a positive one is a higher binding energy. Its initial-state part is the change in the depth of the shell's Kohn–Sham level without a hole, and its final-state part is the rest, which is negative where the hole is better screened. Satellites, multiplets and vibrations are left out.", "method": "Plane-wave PAW DFT in VASP 6.6.1, in r²SCAN, RPBE and PBEsol, all on that one structure, with a cutoff of 450 eV, real-space projectors, Gaussian smearing of 0.15 eV, a shifted 4×4 mesh, and the Coulomb kernel cut off across the vacuum. The PAW file is Au. Each energy is the difference of two self-consistent total energies, with and without the hole (ΔSCF). The hole is spherical and has no spin, and the rest of the core is frozen. The runs have no spin. The electron goes to the Fermi level. Our own classical correction, for a charge and its mirror image with the calculated dipole, takes out the repulsion of the hole's periodic images. Charges are Bader's, from critic2, and count the hole's own. They're only a rough guide to a shift, since a hole makes its atom's basin swell, and the border between two atoms of one element moves easily. A bond here is a distance within about 0.4 Å of the sum of two covalent radii.", "scale": "The calculation gives only differences, so each functional is made to match one measured line of each element, which no shift depends on: Au 4f7/2 at 84 eV from the Fermi level in gold (as given by the X-Ray Data Booklet).", "known_errors": "Our lab check was on faces of metals, clean and with atoms or small molecules. r²SCAN missed 19 measured shifts of the substrate's own top atoms by 0.07 eV on average, or 20% of their mean size (RPBE by 0.06 eV and PBEsol by 0.06 eV), and by 0.1 at most, and had the right sign in 15 of the 15 of 0.2 eV or more. It missed 34 binding energies by 0.20 eV on average, or 0.05% (RPBE by 0.26 eV and PBEsol by 0.27 eV), and by 0.7 at most. In a change of those from one species or surface to another it missed by 0.29 eV, or 23% of the changes' mean size. That met our own marks. On the molecules by which we chose the PAW files, r²SCAN's shifts differed on average from those of all-electron PySCF, whose whole core relaxes, by 0.02 eV for Au (3%; 3 molecules; 0.05 eV in the final-state part alone). In tests on Al, Cu or Ru, a line moved by 0.02 eV on average and 0.07 at most with the holes twice as far apart, at the same coverage (6 holes, in PBEsol); by 0.01 eV on average and 0.02 at most with a finer k-mesh (6 holes, in PBEsol); by 0.04 eV on average and 0.14 at most with a cutoff of 600 eV and exact projectors (6 holes, in r²SCAN). At the top of a tall species the holes' distance moved one by 0.11 eV. No thicker slab of a metal was tested. A line also depends on its structure: bonds 0.02 Å shorter moved one molecule's Hf 4f by 0.22 eV.", "substrate": {"about": "Its own lines are of a hole in a supercell of 64 atoms of the bulk crystal, at the slab's calculated lattice. The scales' crystals have lattices of their own, so even a pure metal's line can differ a little from the one that sets its scale.", "binding_energy_eV": {"Au 4f7/2": {"r²SCAN": 83.94, "RPBE": 83.94, "PBEsol": 83.94}}, "clean_face's_work_function_eV": {"r²SCAN": 5.2, "RPBE": 4.98, "PBEsol": 5.29}}, "lines": [{"line": "Au 4f7/2", "atom": "Au1", "which_is": "Au bonded to 9 Au", "atoms_like_it_with_itself": 16, "bond_lengths_ang": {"Au": "2.90 to 2.92"}, "height_over_the_clean_face's_outermost_heavy_atom_ang": 0.0, "binding_energy_eV": {"r²SCAN": 83.49, "RPBE": 83.51, "PBEsol": 83.51}, "shifts": [{"from": "the substrate's own line", "eV": {"r²SCAN": -0.45, "RPBE": -0.43, "PBEsol": -0.43}, "initial-state_part_in_r²SCAN_eV": -0.44, "final-state_part_in_r²SCAN_eV": -0.01}], "in_r²SCAN": {"bader_charge_without_and_with_the_hole_e": [-0.03, 0.28], "correction_for_the_hole's_images_already_included_eV": 0.0}}, {"line": "Au 4f7/2", "atom": "Au2", "which_is": "Au bonded to 12 Au", "atoms_like_it_with_itself": 16, "bond_lengths_ang": {"Au": "2.88 to 2.92"}, "height_over_the_clean_face's_outermost_heavy_atom_ang": -2.4, "binding_energy_eV": {"r²SCAN": 83.83, "RPBE": 83.85, "PBEsol": 83.85}, "shifts": [{"from": "the substrate's own line", "eV": {"r²SCAN": -0.11, "RPBE": -0.09, "PBEsol": -0.09}, "initial-state_part_in_r²SCAN_eV": -0.11, "final-state_part_in_r²SCAN_eV": 0.0}], "in_r²SCAN": {"bader_charge_without_and_with_the_hole_e": [0.03, 0.38], "correction_for_the_hole's_images_already_included_eV": 0.0}}], "agreement_of_the_functionals": {"shifts_whose_sign_they_agree_on": 1, "shifts_whose_sign_they_disagree_on": 0, "other_shifts_within_0.1_eV_of_zero_in_one_or_more": 1, "their_mean_span": "0.02 eV, or 7% of the shifts' mean size"}, "structure": {"about": "In Å, with z along the outward normal. The atoms with lines are numbered, and the slab's nearest atoms follow.", "cell_ang": [[11.597, 0.0, 0.0], [-5.799, 10.044, 0.0], [0.0, 0.0, 18.0]], "atoms": ["Au1 0.00 0.00 0.00", "Au2 -1.45 0.83 -2.39", "Au -2.89 1.67 -4.74", "Au -1.44 -0.84 -4.74", "Au 0.01 1.67 -4.74", "Au -4.35 0.84 -2.39", "Au -2.90 -1.68 -2.39", "Au -2.90 3.35 -2.39", "Au 0.00 -1.68 -2.39", "Au 1.45 0.83 -2.39", "Au 0.00 3.35 -2.39", "Au -2.90 0.00 0.00", "Au -1.45 -2.51 0.00", "Au -1.45 2.51 0.00", "Au 1.45 -2.51 0.00", "Au 2.90 0.00 0.00", "Au 1.45 2.51 0.00"]}, "run_times": ["the ground state of a slab in VASP, in PBEsol and then RPBE and then r²SCAN (64 atoms): 1,604 s on 16 vCPUs (AMD EPYC).", "a core hole of a slab in VASP, in PBEsol and then RPBE and then r²SCAN, 2 runs (64 atoms): 1,368 to 1,565 s each on 16 vCPUs (AMD EPYC, Intel Xeon).", "the ground state of a crystal in VASP, in PBEsol and then RPBE and then r²SCAN (64 atoms): 2,104 s on 16 vCPUs (Intel Xeon).", "a core hole of a crystal in VASP, in PBEsol and then RPBE and then r²SCAN (64 atoms): 1,410 s on 16 vCPUs (AMD EPYC)."]}